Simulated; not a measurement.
{"formula": "RbCa2Ta3O10", "space_group": "P4/mmm", "property": "phonon spectrum", "method": {"name": "harmonic phonons by finite displacements in r²SCAN", "program": "Our DFT code for the forces and phonopy 4.13 for the interpolation, with our own scripts for the force constants and sums", "known_error": "In our tests of r²SCAN, 11 of 136 crystals with a measured structure had an imaginary mode, and in 7 crystals whose lowest mode was at 20i to 73i cm⁻¹, VASP's lay within 9 cm⁻¹ of it."}, "notes": ["The force constants are from frozen waves at 8 distinct wavevectors, on a superlattice that is at least 11 Å across.", "The LO–TO splitting is from Born charges and ε∞ found by perturbation theory in our DFT code with r²SCAN.", "The zone's boundary is listed only where a wave doubles the cell.", "The dispersion's lines are in the reciprocal axes of the conventional cell, and run from Γ up to the wave that doubles the primitive cell. A point with * is interpolated, which is least sure for the lowest branches, and can make a real mode imaginary. At ζ = 0 the longitudinal modes have their shift for that direction.", "A negative frequency is an imaginary one.", "The values leave out spin–orbit coupling.", "The remaining notes are on the crystal's structure and ground state.", "The gap in r²SCAN is typically 20 to 30% too narrow, by our tests."], "caution": "Some of these results are doubtful; see the notes after them.", "values": {"has_imaginary_modes": true, "most_imaginary_frequency_cm-1": -224, "most_imaginary_at": "A", "highest_frequency_cm-1": 1013, "optical_frequencies_at_gamma_cm-1": [-76, -76, 33, 33, 36, 36, 60, 79, 79, 90, 107, 107, 118, 118, 131, 188, 193, 197, 197, 198, 198, 203, 203, 215, 222, 222, 241, 241, 287, 287, 311, 311, 366, 436, 467, 618, 618, 619, 619, 658, 680, 680, 789, 900, 936], "frequencies_at_zone_boundary_cm-1": {"M": [-224, -172, -172, -56, -56, 45, 67, 67, 71, 71, 121, 121, 125, 142, 145, 145, 146, 146, 146, 152, 193, 195, 195, 279, 279, 284, 284, 323, 323, 338, 338, 416, 417, 417, 439, 439, 465, 466, 558, 618, 618, 637, 742, 802, 830, 927, 930, 1013], "A": [-224, -171, -171, -59, -59, 45, 67, 67, 70, 70, 122, 122, 128, 140, 140, 142, 142, 152, 152, 152, 193, 194, 194, 279, 279, 286, 286, 322, 322, 339, 339, 416, 417, 417, 439, 439, 465, 466, 559, 618, 618, 637, 742, 802, 829, 926, 930, 1013], "X": [-166, 27, 50, 60, 62, 67, 79, 81, 84, 102, 105, 113, 117, 124, 131, 136, 152, 178, 187, 197, 208, 215, 215, 241, 252, 266, 275, 304, 334, 334, 335, 349, 359, 362, 377, 383, 453, 460, 582, 598, 599, 659, 670, 783, 806, 902, 910, 964], "R": [-164, 27, 28, 50, 60, 70, 82, 83, 84, 98, 102, 113, 118, 124, 131, 138, 172, 172, 184, 204, 207, 208, 214, 243, 248, 266, 275, 305, 334, 334, 338, 347, 358, 362, 378, 383, 453, 460, 583, 598, 599, 658, 670, 784, 805, 902, 910, 964], "Z": [-76, -76, 7, 7, 28, 28, 37, 40, 40, 67, 78, 78, 103, 108, 108, 118, 118, 131, 188, 196, 196, 198, 199, 199, 203, 203, 215, 223, 223, 240, 240, 287, 287, 311, 311, 393, 467, 467, 618, 618, 619, 619, 680, 680, 770, 789, 930, 936]}, "dispersion_cm-1": {"(ζ, 0, 0)": {"ζ = 0": [-76, 0, 0, 0, 25, 33, 33, 36, 41, 60, 79, 90, 107, 107, 110, 118, 122, 131, 188, 193, 197, 198, 198, 203, 203, 215, 222, 222, 236, 241, 287, 287, 311, 311, 366, 399, 436, 467, 617, 619, 619, 644, 658, 680, 789, 846, 900, 936], "ζ = 1/4*": [-66, 30, 46, 51, 60, 60, 61, 70, 72, 85, 89, 106, 107, 127, 139, 145, 160, 165, 172, 190, 192, 200, 203, 210, 215, 228, 267, 284, 289, 291, 294, 302, 339, 347, 375, 385, 438, 451, 602, 613, 613, 659, 683, 744, 801, 901, 907, 937], "ζ = 1/2": [-166, 27, 50, 60, 62, 67, 79, 81, 84, 102, 105, 113, 117, 124, 131, 136, 152, 178, 187, 197, 208, 215, 215, 241, 252, 266, 275, 304, 334, 334, 335, 349, 359, 362, 377, 383, 453, 460, 582, 598, 599, 659, 670, 783, 806, 902, 910, 964]}, "(ζ, ζ, 0)": {"ζ = 0": [-76, 0, 0, 0, 25, 33, 33, 36, 41, 60, 79, 90, 107, 107, 110, 118, 122, 131, 188, 193, 197, 198, 198, 203, 203, 215, 222, 222, 236, 241, 287, 287, 311, 311, 366, 399, 436, 467, 617, 619, 619, 644, 658, 680, 789, 846, 900, 936], "ζ = 1/4": [-113, -76, -68, 38, 47, 50, 57, 67, 79, 90, 106, 117, 126, 139, 142, 150, 159, 162, 165, 186, 188, 191, 226, 235, 237, 240, 243, 278, 279, 312, 313, 345, 363, 390, 407, 409, 442, 447, 588, 621, 621, 654, 722, 779, 817, 908, 916, 959], "ζ = 1/2": [-224, -172, -172, -56, -56, 45, 67, 67, 71, 71, 121, 121, 125, 142, 145, 145, 146, 146, 146, 152, 193, 195, 195, 279, 279, 284, 284, 323, 323, 338, 338, 416, 417, 417, 439, 439, 465, 466, 558, 618, 618, 637, 742, 802, 830, 927, 930, 1013]}, "(0, 0, ζ)": {"ζ = 0": [-76, -76, 0, 0, 0, 33, 33, 36, 36, 79, 79, 90, 91, 107, 107, 118, 118, 131, 188, 197, 197, 197, 198, 198, 203, 203, 215, 222, 222, 241, 241, 287, 287, 311, 311, 393, 466, 467, 617, 617, 619, 619, 680, 680, 770, 789, 930, 936], "ζ = 1/4*": [-76, -76, 5, 5, 24, 30, 30, 39, 39, 77, 78, 78, 100, 107, 107, 118, 118, 131, 188, 196, 196, 197, 199, 199, 203, 203, 215, 223, 223, 241, 241, 287, 287, 311, 311, 393, 466, 467, 617, 617, 619, 619, 680, 680, 770, 789, 930, 936], "ζ = 5/12*": [-76, -76, 6, 6, 28, 28, 35, 40, 40, 69, 78, 78, 102, 108, 108, 118, 118, 131, 188, 196, 196, 197, 199, 199, 203, 203, 215, 223, 223, 241, 241, 287, 287, 311, 311, 393, 467, 467, 617, 617, 619, 619, 680, 680, 770, 789, 930, 936], "ζ = 1/2": [-76, -76, 7, 7, 28, 28, 37, 40, 40, 67, 78, 78, 103, 108, 108, 118, 118, 131, 188, 196, 196, 198, 199, 199, 203, 203, 215, 223, 223, 240, 240, 287, 287, 311, 311, 393, 467, 467, 618, 618, 619, 619, 680, 680, 770, 789, 930, 936]}}, "density_of_states": {"bin_width_cm-1": 100, "percent_of_modes": [16, 24, 16, 12, 7, 2, 8, 3, 2, 6, 0], "percent_imaginary": 4.8}, "mean_frequency_cm-1": null, "zero_point_energy_meV_per_atom": null, "vibrational_entropy_J_per_K_mol_atoms": null, "isochoric_heat_capacity_J_per_K_mol_atoms": null}, "structure": {"cell": {"a": 3.902, "c": 15.117}, "sites": [["Rb", "1a", 0, 0, 0], ["Ca", "2g", 0, 0, 0.3501], ["Ta", "1d", 0.5, 0.5, 0.5], ["Ta", "2h", 0.5, 0.5, 0.219], ["O", "2e", 0, 0.5, 0.5], ["O", "2h", 0.5, 0.5, 0.1014], ["O", "2h", 0.5, 0.5, 0.371], ["O", "4i", 0, 0.5, 0.2472]], "relaxed_in": "r²SCAN", "starting_structure": "a measured one from the Crystallography Open Database"}, "ground_state": {"method": "r²SCAN", "program": "our DFT code", "energy_above_hull_meV_per_atom": 38, "magnetic_order": "none"}, "notes_on_the_results": {"notes": ["There are imaginary modes at 8 of the 8 wavevectors that were calculated. The lowest calculated mode is 224i cm⁻¹ at A. It has 100% of its kinetic energy on O, and moves the atoms mostly perpendicular to c. O moves furthest. So the crystal would distort at 0 K, unless zero-point motion prevents it. Heat can make such a structure stable, which harmonic phonons can't show.", "The optical frequencies at Γ are without the shift of the longitudinal modes, which takes none above the highest.", "The sums over the modes don't count as values, since they need every mode to be real. With every imaginary mode, which is 4.8% of all, taken as a real one of the same size, the sums over the zone give a mean frequency of 318 cm⁻¹, a zero-point energy of 59.1 meV per atom, and at 298 K an entropy of 26.2 and a heat capacity of 19.8 J/(K·mol of atoms). The lowest gap in the spectrum runs from 467 to 558 cm⁻¹."]}, "run_times": {"this_property": ["Our DFT code, r²SCAN single point (16 atoms, 128 k-points): 17 s on 4 vCPUs (AMD EPYC).", "Our DFT code, r²SCAN single point, 66 runs: from 8 s (16 atoms, 128 k-points) to 60 s (64 atoms, 32 k-points) on 16 vCPUs, summing to 29 min.", "Our DFT code, r²SCAN DFPT permittivity and Born charges with their ground state (16 atoms, 36 k-points, further k-points of its own for the field's response): 13 s on 16 vCPUs (AMD EPYC).", "phonopy, phonon spectrum and thermal properties from given force constants (16 atoms): 3 s on 4 vCPUs (AMD EPYC).", "phonopy, phonon density of states from given force constants (16 atoms): 2 s on 4 vCPUs (AMD EPYC).", "phonopy, phonon dispersion from given force constants (16 atoms): 2 s on 4 vCPUs (AMD EPYC).", "Together these used 7.7 vCPU-hours."]}}